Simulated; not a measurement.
{"formula": "C10H14O4Pd", "space_group": "P2_1/c", "property": "relaxed structure and formation energy", "method": {"name": "r²SCAN+rVV10", "program": "dft", "known_error": "On molecular and organic crystals with hydrogen in our tests, none with a Hubbard U, it put 14 formation energies 0.1 eV per atom below their measured enthalpies, and made volumes 5% too small, on average. Its competing phases and elements may have used any of our builds. Put on one zero, their energies agreed within 0.13 meV per atom in nine of ten, but about one magnetic run in fifty ended in another state."}, "notes": ["The hull is built from a list of measured and predicted phases of these elements, in the same method. Most of those were relaxed by a learned potential and then loosely by DFT, which in a few left the potential's cell as it was.", "In our tests the cohesive energies of 22 transition metals missed by 0.4 eV per atom on average, and a compound carries its elements' errors in proportion.", "The formation energy leaves out zero-point energy, which matters with so much hydrogen.", "The cohesive energy is relative to free atoms, and not to free molecules.", "An organic compound can lie far above the hull and still keep, since its bonds change only over high barriers.", "The groups are judged by their atoms' distances, and leave out bonds to metals.", "A label such as H1 counts that element's sites, in the structure's order.", "Our list of phases has no other structure of this formula, so none was compared.", "In a crystal of molecules, the gap in r²SCAN+rVV10 was typically 35 to 45% narrower than by G₀W₀ in our tests."], "structure": {"cell": {"a": 9.61, "b": 5.382, "c": 12.665, "beta": 129.17}, "sites": [["Pd", "2a", 0, 0, 0], ["H", "4e", 0.0552, 0.1592, 0.7152], ["H", "4e", 0.2903, 0.5043, 0.8759], ["H", "4e", 0.2629, 0.7411, 0.9581], ["H", "4e", 0.3749, 0.1934, 0.7574], ["H", "4e", 0.4101, 0.013, 0.5544], ["H", "4e", 0.3821, 0.0764, 0.8908], ["H", "4e", 0.4902, 0.5883, 0.3378], ["C", "4e", 0.0427, 0.5111, 0.1642], ["C", "4e", 0.1315, 0.101, 0.4328], ["C", "4e", 0.2014, 0.6125, 0.2], ["C", "4e", 0.2837, 0.542, 0.9576], ["C", "4e", 0.3738, 0.0226, 0.8038], ["O", "4e", 0.177, 0.2023, 0.0044], ["O", "4e", 0.2148, 0.6917, 0.6501]], "relaxed_in": "r²SCAN+rVV10", "before_relaxation": {"source": "a measured one from the Crystallography Open Database", "space_group": "P2_1/c", "cell": {"a": 9.912, "b": 5.223, "c": 13.613, "beta": 130.61}, "sites": [["Pd", "2a", 0, 0, 0], ["H", "4e", 0.0614, 0.1343, 0.7119], ["H", "4e", 0.2612, 0.5266, 0.8745], ["H", "4e", 0.2736, 0.7165, 0.9724], ["H", "4e", 0.3735, 0.1927, 0.7641], ["H", "4e", 0.3882, 0.0416, 0.5253], ["H", "4e", 0.3915, 0.0445, 0.875], ["H", "4e", 0.4728, 0.578, 0.3156], ["C", "4e", 0.0476, 0.5109, 0.164], ["C", "4e", 0.125, 0.1034, 0.4302], ["C", "4e", 0.2019, 0.6099, 0.1949], ["C", "4e", 0.2749, 0.5367, 0.9525], ["C", "4e", 0.3749, 0.024, 0.7962], ["O", "4e", 0.1715, 0.2016, 0.0024], ["O", "4e", 0.2124, 0.694, 0.6444]]}}, "values": {"formation_energy_eV_per_atom": -0.329, "energy_above_hull_meV_per_atom": 179, "cohesive_energy_eV_per_atom": 4.66, "band_gap_eV": 2.53, "gap_is_direct": false, "least_direct_gap_eV": 2.55, "density_g_per_cm3": 1.99, "volume_Å3_per_atom": 8.75, "magnetic_order": "none", "covalent_groups_of_non_metals_per_formula_unit": {"C5H7O2": 2}, "dimensions_of_bonding": 0, "is_polar": false, "nearest_neighbours_Å": {"H–C": 1.08, "C–O": 1.28, "Pd–O": 1.99}, "neighbours": {"Pd": "4 O (2 at 1.99 and 2 at 2.00 Å) [PdO₄ square, angles 85 to 95°]", "H1, H2, H3, H4, H5, H6 and H7": "1 C at 1.08 to 1.09 Å", "C1": "1 H at 1.08 Å and 2 C at 1.40 Å (C–C–C 127°)", "C2 and C3": "1 O at 1.28 Å and 2 C at 1.40 to 1.50 Å", "C4 and C5": "3 H at 1.09 Å and 1 C at 1.50 Å", "O1 and O2": "1 C at 1.28 Å and 1 Pd at 1.99 to 2.00 Å (C–O–Pd 122°)"}, "lowest_mixture_of_other_formulas": [{"formula": "H2O", "space_group": "R-3", "share_of_atoms": 0.414, "formation_energy_eV_per_atom": -1.067, "structure_is_from": "the Materials Project"}, {"formula": "C", "share_of_atoms": 0.293}, {"formula": "CH4", "space_group": "I-43m", "share_of_atoms": 0.259, "formation_energy_eV_per_atom": -0.258, "structure_is_from": "the Materials Project"}, {"formula": "Pd", "share_of_atoms": 0.035}], "energy_above_that_mixture_meV_per_atom": 179}, "measured": ["Measured at 100 K: a = 9.912 Å, b = 5.223 Å, c = 13.613 Å and β = 130.61° (Hamid et al., Acta Crystallographica E, 2005; COD 2207229). The relaxed volume is 5.1% smaller. In the measured cell, the relaxed fractional coordinates put every atom but H within 0.12 Å of its measured place, and every H within 0.34 Å. A measured place of H is often rough, above all where it was found with X-rays, which hardly see H and put it too near the atom that it is bonded to."], "notes_on_the_results": {"notes": ["DFT reaches this structure both by itself and after a learned potential has taken the relaxation's first steps. No distortion of lower symmetry was looked for, except any that an order of spins or orbitals brings, so the crystal may be unstable against one.", "Its volume ends 5% smaller and its cell's c ends 7% shorter than in the measured structure from which it began. The calculation leaves out thermal and zero-point expansion.", "The strongest bonds, judged by their lengths, form separate PdH₁₄C₁₀O₄ groups, and the shortest contact between those is H–H at 2.35 Å. Between atoms other than H it is C–O at 3.21 Å.", "The formation energy is relative to fcc Pd (ferromagnetic in r²SCAN+rVV10, unlike the real metal; the moments lower that metal by about 10 meV per Pd atom), H₂ molecules, graphite and O₂ molecules.", "No moments survive from a start with parallel spins.", "The band gap is indirect, from the zone-boundary point k = (0, 0.5, 0) to a point near k = (0.47, 0.34, 0.04). The least direct gap lies at the zone-boundary point k = (0, 0.5, 0). Here k is in the reciprocal axes of the conventional cell."]}, "run_times": {"relaxation_and_ground_state": ["The learned potential PET-MAD, first guess at the structure, which DFT may not use (58 atoms): 22 s on 4 vCPUs (Intel Xeon).", "r²SCAN+rVV10 single point, 2 runs (58 atoms, spin-polarised): 10 s (18 k-points) and 12 s (24 k-points) on 16 vCPUs.", "r²SCAN+rVV10 relaxation, 5 runs (58 atoms): from 9 s (24 k-points, 2 steps) to 27 s (18 k-points, 15 steps) on 16 vCPUs, summing to 85 s.", "r²SCAN+rVV10 single point with band energies, 4 runs (58 atoms, 24 k-points): from 7 s (bands at 6 k-points) to 20 s (bands at 73 k-points) on 16 vCPUs, summing to 53 s.", "Together these used 44 vCPU-minutes."]}}